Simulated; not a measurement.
{"formula": "CuSe6Br2", "space_group": "P-1", "property": "Bader charges", "method": {"name": "r²SCAN+rVV10, with Bader's analysis of the density", "program": "our DFT code", "known_error": "In our tests on over 100 crystals, our DFT code's and VASP's mean charges of an element differed by 0.01 e in the median, and by about 0.3 e at most, in perchlorates, where our DFT code's match a calculation with all the electrons."}, "notes": ["A Bader charge is not an oxidation state: in a salt it's usually smaller, and in an alloy it also counts how the atoms share the space.", "Our own script averages the atoms' charges, and gives any maximum of the density on a bond between two like atoms of a non-metal or metalloid to those atoms.", "The remaining notes are on the crystal's structure and ground state.", "r²SCAN binds monovalent Cu in halides too weakly against divalent Cu and the metal, by 0.3 to 0.5 eV for each Cu atom in our tests against measurement. So it makes the real CuCl, CuBr and CuI unstable, and halides with less Cu too stable.", "Without a U, the gap in r²SCAN+rVV10 of a compound with moments on an open d shell can be several times too narrow.", "r²SCAN+rVV10 can choose the wrong magnetic order, or give one to a crystal that really has none."], "values": {"mean_charges_e": {"Cu": 0.71, "Se": 0.05, "Br": -0.5}, "mean_basin_volumes_Å3": {"Cu": 12.8, "Se": 26.0, "Br": 31.9}}, "structure": {"cell": {"a": 4.142, "b": 7.721, "c": 7.976, "alpha": 66.62, "beta": 88.51, "gamma": 83.26}, "sites": [["Cu", "1a", 0, 0, 0], ["Se", "2i", 0.087, 0.5177, 0.7646], ["Se", "2i", 0.1517, 0.7265, 0.2827], ["Se", "2i", 0.1649, 0.2226, 0.4834], ["Br", "2i", 0.4319, 0.8519, 0.8693]], "relaxed_in": "r²SCAN+rVV10", "starting_structure": "a calculated one, made by putting other elements into a structure from the Materials Project or the Crystallography Open Database and relaxing it with the learned potential PET-OMat"}, "ground_state": {"method": "r²SCAN+rVV10", "program": "our DFT code", "energy_above_hull_meV_per_atom": 9, "magnetic_order": "antiferromagnetic"}, "run_times": {"this_property": ["Our DFT code, r²SCAN+rVV10 single point with Bader charges (18 atoms, 96 k-points, spin-polarised): 81 s on 16 vCPUs (Intel Xeon)."]}}